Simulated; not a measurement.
{"formula": "Sr2WO5", "space_group": "C2/c", "property": "electronic permittivity and Born charges", "method": {"name": "HSE06 perturbation theory, with the ions held, on the structure from r²SCAN", "program": "dft", "known_error": "In our tests of HSE06 on 19 crystals without moments, the electronic permittivity was typically 2% from the measured one, and at worst 35% too low."}, "notes": ["Those differ slightly, which adds to the error of any difference between the runs, and can by itself fail a check.", "The indices and the reflectance, at normal incidence, hold well below the gap and above the vibrations, and the polarisability is by Clausius and Mossotti's relation. A single permittivity is a mean over directions, and the single index and the reflectance follow from the mean electronic permittivity. The principal indices are listed lowest first, and the birefringence is their spread.", "Tensors have x along a and y in the plane of a and b, and a Born tensor is that of the atom at its site's listed position, with a row for each direction of the field. An element's sites are numbered in the structure's order.", "The values leave out spin–orbit coupling.", "The remaining notes are on the crystal's structure and ground state.", "The gap in r²SCAN is typically 20 to 30% too narrow, by our tests."], "caution": "Some of these results are doubtful; see the notes after them.", "structure": {"cell": {"a": 11.365, "b": 5.675, "c": 7.717, "beta": 109.68}, "sites": [["Sr", "8f", 0.172, 0.474, 0.3356], ["W", "4a", 0, 0, 0], ["O", "4e", 0, 0.0697, 0.25], ["O", "8f", 0.1267, 0.2361, 0.5881], ["O", "8f", 0.129, 0.2256, 0.0394]], "relaxed_in": "r²SCAN", "starting_structure": "a calculated one from the Alexandria database"}, "values": {"electronic_permittivity": 3.88, "refractive_index": 1.97, "principal_refractive_indices": [1.948, 1.958, 2.002], "birefringence": 0.054, "reflectance_below_the_gap": 0.107, "electronic_polarisability_Å3_per_formula_unit": 13.7, "electronic_permittivity_tensor": [[3.86, 0, -0.06], [0, 3.79, 0], [-0.06, 0, 3.99]], "born_charges_e": [{"site": "Sr", "mean": 2.62, "tensor": [[2.61, -0.05, 0.08], [0.02, 2.81, -0.01], [0.07, -0.03, 2.44]]}, {"site": "W", "mean": 7.81, "tensor": [[7.51, -0.4, -0.66], [0.12, 6.82, -0.07], [-0.68, 0.93, 9.11]]}, {"site": "O1", "mean": -2.98, "tensor": [[-1.71, 0, 1.72], [0, -1.31, 0], [1.75, 0, -5.93]]}, {"site": "O2", "mean": -2.53, "tensor": [[-2.64, -0.94, -0.4], [-1.11, -2.8, -0.6], [-0.47, -0.57, -2.13]]}, {"site": "O3", "mean": -2.51, "tensor": [[-2.87, -1.09, -0.21], [-1.31, -2.76, -0.27], [-0.14, -0.19, -1.9]]}]}, "ground_state": {"method": "r²SCAN", "program": "dft", "energy_above_hull_meV_per_atom": 64, "magnetic_order": "none"}, "notes_on_the_results": {"notes": ["The field's first k-mesh was too coarse, so HSE06's response is from a finer one.", "The structure's stability wasn't tested in HSE06. In r²SCAN a vibration at Γ is imaginary, at 182i cm⁻¹.", "The remaining notes are on the crystal's structure and ground state.", "The crystal lies 64 meV per atom above another structure of this formula, one from our own calculations in space group C2/m.", "Another structure of this formula, one from the Materials Project in space group Pnma, lies 51 meV per atom below the crystal."]}, "run_times": {"this_property": ["HSE06 single point (16 atoms, 15 k-points): 8 s on 16 vCPUs (AMD EPYC).", "HSE06 DFPT permittivity and Born charges with their ground state (16 atoms, 15 k-points): 5.7 min on 16 vCPUs (AMD EPYC).", "r²SCAN DFPT permittivity and Born charges with their ground state (16 atoms, 15 k-points): 27 s on 16 vCPUs (AMD EPYC).", "r²SCAN DFPT permittivity and Born charges with their ground state (16 atoms, 45 k-points, further k-points of its own for the field's response): 16 s on 16 vCPUs (AMD EPYC).", "HSE06 DFPT permittivity and Born charges with their ground state (16 atoms, 48 k-points, further k-points of its own for the field's response): 2.0 min on 32 vCPUs (Intel Xeon).", "Together these used 2.8 vCPU-hours."]}}